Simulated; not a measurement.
{"formula": "TlAsS2", "space_group": "P2_1/c", "property": "refractive index and optical absorption", "method": {"name": "r²SCAN+rVV10 by independent particles, moved to HSE06's gap, without excitons, local fields, phonons or spin–orbit coupling", "program": "dft", "known_error": "In our tests on 54 crystals with direct gaps over 1.2 eV, it missed the refractive index measured below the gap by 3% on average, while Abbe numbers were about a quarter too high, and absorption near the edge was often only half the measured."}, "notes": ["If p, d or f levels of Tl form a band edge, spin–orbit coupling mixes them, which can brighten a weak or forbidden transition, though not one that parity forbids.", "The onsets share the error of HSE06's gap. In our tests on 150 semiconductors to which it gave 1 to 4 eV, HSE06 missed the measured gap by 0.3 eV on average, and was up to about 1 eV too narrow in ionic ones.", "Coordinates of k are in the reciprocal axes of the conventional cell.", "The remaining notes are on the crystal's structure and ground state.", "The gap in r²SCAN+rVV10 is typically 20 to 30% too narrow, by our tests."], "caution": "Some of these results are doubtful; see the notes after them.", "values": {"refractive_index_at_long_wavelengths": 2.81, "electronic_permittivity": 7.91, "refractive_index_at_589_nm": 3.19, "refractive_index_at_589_nm_by_polarisation": {"at 42° from a": 3.03, "at 27° from c": 3.22, "along b": 3.31}, "birefringence_at_long_wavelengths": 0.208, "birefringence_at_589_nm": 0.279, "abbe_number": null, "onset_of_direct_absorption_at_1_per_μm_eV": 2.39, "onset_above_band_gap_eV": 0.21, "onset_of_direct_absorption_at_10_per_μm_eV": 2.61, "direct_absorption_at_589_nm_per_μm": 0, "efficiency_of_an_ideal_solar_cell_0.5_μm_thick_by_direct_absorption_percent": 13.0}, "structure": {"cell": {"a": 6.097, "b": 11.36, "c": 12.3, "beta": 104.65}, "sites": [["Tl", "4e", 0.165, 0.1864, 0.0539], ["Tl", "4e", 0.2677, 0.5572, 0.8992], ["As", "4e", 0.2244, 0.6648, 0.1941], ["As", "4e", 0.4635, 0.0886, 0.8632], ["S", "4e", 0.1874, 0.5577, 0.6497], ["S", "4e", 0.2679, 0.0388, 0.681], ["S", "4e", 0.2788, 0.6851, 0.3754], ["S", "4e", 0.421, 0.2109, 0.3319]], "relaxed_in": "r²SCAN+rVV10", "starting_structure": "a measured one from the Crystallography Open Database"}, "ground_state": {"method": "r²SCAN+rVV10", "program": "dft", "energy_above_hull_meV_per_atom": 0, "magnetic_order": "none"}, "notes_on_the_results": {"notes": ["Every transition is moved up by 0.48 eV, which makes the least direct gap 2.39 eV, as in HSE06. The band gap in HSE06 is 2.18 eV, and without phonons nothing is absorbed between the two.", "The transition across r²SCAN+rVV10's least direct gap, at a point near k = (0.48, 0, −0.15), is weak: its Kane energy 2|p|²/m is 0.31 eV, as a mean over polarisations. The first transition at that point whose mean Kane energy is 1 eV or more lies 0.71 eV higher.", "The polarisations' onsets lie close together: their spread, from where one reaches 1 per μm to where all do, is 0.04 eV.", "Up to 9 eV, the mean ε₂, smoothed by 0.1 eV, has a peak of 11 at 4.1 eV.", "The mean index rises by 0.4849 from 656 to 486 nm, for an Abbe number of 4.5, which doesn't count, since the crystal absorbs at or near those wavelengths.", "Sunlight (AM1.5G) offers 10.9 mA/cm² above the band gap of 2.18 eV, of which a film 500 nm thick on a mirror, with no reflection at its front, absorbs 7.5 by direct transitions. With only the radiative loss of a perfect absorber with that gap, a film's efficiency would be 13.0%.", "Spin–orbit coupling, which is left out, narrows the least direct gap by 0.10 eV, and may move the onsets by as much.", "The remaining notes are on the crystal's structure and ground state.", "Learned potentials relaxed some other structures of this formula and put them higher, and DFT didn't calculate them, so one may still be lower."]}, "run_times": {"this_property": ["HSE06 single point with band energies (32 atoms, 12 k-points, bands at 10 k-points): 59 s on 32 vCPUs (AMD EPYC).", "r²SCAN+rVV10 single point with independent-particle optics, 2 runs (32 atoms, 24 k-points): 37 s (1 k-point for the optics, 56 empty bands) and 18 min (149 empty bands, k·p interpolation between the k-points) on 16 vCPUs (Intel Xeon).", "Together these used 5.5 vCPU-hours."]}}